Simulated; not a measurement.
{"formula": "MgPd2Te", "space_group": "P4/mmm", "property": "orbital make-up of the electronic states", "method": {"name": "r²SCAN, with Löwdin's projections of the states", "program": "our DFT code", "known_error": "In our tests on 61 crystals, our DFT code and VASP agreed within 0.05 eV on a centre and 1 point on a share nine times in ten, but another choice of orbitals often changes a share by 10 to 60% of itself, and typically moves a centre by 0.1 eV, or by 0.3 for an early metal's d and 0.7 for a metal's p."}, "notes": ["Our DFT code projects the states on free atoms' orbitals, made orthogonal by Löwdin's method, and our own script averages over energy, so counts and shares are approximate.", "A shell's centre is the mean energy of the middle 80% of its filled states, over all its element's atoms, and its marks are the means around their 10% and 90% points. Its count includes its share of the bonds, so a formally empty shell has one too.", "Energies are from the Fermi level, and states are counted down to −12 eV, or −17 for Te 5s and Te 5p. A shell may have gaps between its marks, so its centre is a mean and needn't be a level. Weight in a distant band can pull a mark far out, and the centre too.", "Densities of states are of both spins, and are converged to about 5%, except beside narrow peaks and in dips. Those at the Fermi level are averaged over about 0.1 eV, so beside a steep edge they take in its tail.", "The rest of the states lies in shells that aren't named, such as most elements' outer s, or in no orbital, as between the atoms. Most metals' empty p shells aren't projected on, so their neighbours' counts and shares take in part of that weight.", "These states are calculated without spin–orbit coupling, which would split Te 5p."], "structure": {"cell": {"a": 4.278, "c": 3.852}, "sites": [["Mg", "1a", 0, 0, 0], ["Pd", "2e", 0, 0.5, 0.5], ["Te", "1c", 0.5, 0.5, 0]], "relaxed_in": "r²SCAN", "starting_structure": "a calculated one from the Alexandria database"}, "values": {"filled_shells": {"Pd 4d": {"electrons_per_atom": 9.5, "centre_eV": -2.96, "lower_mark_eV": -4.8, "upper_mark_eV": -1.5}, "Te 5s": {"electrons_per_atom": 1.8, "centre_eV": -12.42, "lower_mark_eV": -13.3, "upper_mark_eV": -4.8}, "Te 5p": {"electrons_per_atom": 4.4, "centre_eV": -4.72, "lower_mark_eV": -6.8, "upper_mark_eV": -0.8}}, "states_at_the_fermi_level_per_eV_per_atom": 0.3, "mean_states_per_eV_per_atom_in_ranges_from_the_fermi_level": {"−1.5 to 0 eV": 0.54, "−0.3 to 0 eV": 0.33, "0 to 0.3 eV": 0.28, "0 to 1.5 eV": 0.25}, "shares_at_the_fermi_level_percent": {"Pd 4d": 37, "Te 5p": 33, "Te 5s": 4, "the rest": 27}, "states_at_the_fermi_level_per_eV_per_atom_of_its_element": {"Pd 4d": 0.22, "Te 5s": 0.044, "Te 5p": 0.4}}, "ground_state": {"method": "r²SCAN", "program": "our DFT code", "energy_above_hull_meV_per_atom": 148, "magnetic_order": "none"}, "notes_on_the_results": {"notes": ["Within 1.5 eV of the Fermi level the density of states, per eV and atom and averaged over about 0.1 eV, is highest (0.87) at −0.90 eV. It stays above half of that from −1.33 to −0.48 eV. Within 1.5 eV of the Fermi level it is lowest (0.23) at +0.80 eV."]}, "run_times": {"this_property": ["Our DFT code, r²SCAN single point with density of states (4 atoms, 576 k-points, 3,825-point k-mesh for the density of states): 29 s on 4 vCPUs (Intel Xeon)."]}}